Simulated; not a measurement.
{"formula": "Sc2IrZn", "space_group": "P4/mmm", "property": "Bader charges", "method": {"name": "r²SCAN, with Bader's analysis of the density", "program": "our DFT code", "known_error": "In our tests on over 100 crystals, our DFT code's and VASP's mean charges of an element differed by 0.01 e in the median, and by about 0.3 e at most, in perchlorates, where our DFT code's match a calculation with all the electrons."}, "notes": ["A Bader charge is not an oxidation state: in a salt it's usually smaller, and in an alloy it also counts how the atoms share the space.", "Our own script averages the atoms' charges, and gives any maximum of the density on a bond between two like atoms of a non-metal or metalloid to those atoms.", "Electrons between the atoms, as in an electride, count as an atom's unless the density has a maximum there.", "The values leave out spin–orbit coupling."], "caution": "The crystal's structure or ground state is in some doubt; see the notes after the results.", "structure": {"cell": {"a": 4.639, "c": 3.215}, "sites": [["Sc", "2e", 0, 0.5, 0.5], ["Ir", "1a", 0, 0, 0], ["Zn", "1c", 0.5, 0.5, 0]], "relaxed_in": "r²SCAN", "starting_structure": "a calculated one from the Open Quantum Materials Database"}, "values": {"mean_charges_e": {"Sc": 1.56, "Ir": -2.13, "Zn": -0.99}, "mean_basin_volumes_Å3": {"Sc": 10.6, "Ir": 27.7, "Zn": 20.2}}, "ground_state": {"method": "r²SCAN", "program": "our DFT code", "energy_above_hull_meV_per_atom": 19, "magnetic_order": "none"}, "notes_on_the_results": {"notes": ["The remaining notes are on the crystal's structure and ground state.", "Another structure of this formula, one from the Materials Project in space group Fm-3m, lies 13 meV per atom below the crystal."]}, "run_times": {"this_property": ["Our DFT code, r²SCAN single point with Bader charges (4 atoms, 2,940 k-points): 26 s on 4 vCPUs (Intel Xeon)."]}}